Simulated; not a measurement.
{"conductor": "NiAl (CsCl type)", "boundary": "Σ17 (530)[001] symmetric tilt boundary", "disorientation_deg": 28.1, "series": ["The resistance of grain boundaries in NiAl (CsCl type): symmetric tilt about [001]", "The resistance of the Σ17 (530)[001] symmetric tilt boundary in cubic conductors"], "method": "Landauer transmission at zero bias between two semi-infinite perfect crystals, from plane-wave PAW DFT in our DFT code, in r²SCAN, PBEsol and LAK (the meta-GGA of Lebeda, Aschebrock and Kümmel), all on one structure. The junction's potential comes from a slab of 230 atoms, with about 15 Å or more of each crystal, k-points that span 38 Å or more, a Gaussian smearing of 0.1 eV and no search for lower electronic states. The program then solved that slab again with Fermi–Dirac occupations at 300 K, on k-points that it chose for an error of 1% in the resistance (56 inequivalent ones in r²SCAN, where the table of runs counts the first run's). Each crystal's potential comes from a bulk run of its own. The plane waves fade out smoothly around 480 eV in r²SCAN, 360 eV in PBEsol and 570 eV in LAK. The conductance per area, G, is averaged over the electrons' energies at 300 K, with the atoms at rest, and is summed over 306 inequivalent k-points in r²SCAN, which the program refined. With G₁ and G₂ the perfect crystals' ballistic conductances, the specific resistance is 1/G − (1/G₁ + 1/G₂)/2, a formula that takes the arriving electrons' directions to be randomised. 1 fΩ m² is 10⁻¹⁵ Ω m².", "structure_found_by": "The clean boundary is flat, ordered and at 0 K. 435 trials on interatomic potentials, ranked by the learned potential PET-MAD, proposed its forms, at the crystal's own composition. r²SCAN relaxed the best in a periodic bicrystal, whose boundaries are about 14 Å apart, and this is the lowest that ended soundly, or the simplest that ties with it. It was then set between two perfect crystals at r²SCAN's lattice, which were held at the offset of that bicrystal's grains, and r²SCAN relaxed the 26 Å between them again, in a slab with about 7 Å or more of each.", "tests": "On 15 ordered grain boundaries in 11 conductors, 25 Å of each crystal in the slab changed the resistance by at most 0.5%. Relaxing a region about 10 Å thicker around each of those boundaries changed its resistance by at most 2%. As a second code, SIESTA with TBtrans repeated 200 of our smaller ordered boundaries in PBEsol, on the same structures and by the same formula. Of those, 95 had a guest, and 183 were drawn at random. It gave no result on 2 more. Our DFT code's whole resistance differed from SIESTA's by a median 1.3%, and by at most 20%.", "lab_check": "We found no usable measurement of the resistance of a boundary or fault in such a compound. On elemental metals' clean boundaries this method missed its lab check, as in earlier studies, since real polycrystals resisted up to several times as much.", "results": {"r²SCAN": {"specific_resistance_fOhm_m2": 0.793, "conductance_per_fOhm_m2": 0.5647, "perfect_crystal's_ballistic_conductance_per_fOhm_m2": 1.02, "percent_of_channels_reflected": 44.8, "program's_estimate_of_the_k_sum's_error_in_the_conductance_percent": 0.7}, "PBEsol": {"specific_resistance_fOhm_m2": 0.748, "conductance_per_fOhm_m2": 0.5809, "perfect_crystal's_ballistic_conductance_per_fOhm_m2": 1.03, "percent_of_channels_reflected": 43.5, "program's_estimate_of_the_k_sum's_error_in_the_conductance_percent": 0.7}, "LAK": {"specific_resistance_fOhm_m2": 0.859, "conductance_per_fOhm_m2": 0.5436, "perfect_crystal's_ballistic_conductance_per_fOhm_m2": 1.02, "percent_of_channels_reflected": 46.7, "program's_estimate_of_the_k_sum's_error_in_the_conductance_percent": 0.7}}, "range_across_methods_as_percent_of_their_mean": 13.9, "resistivity_that_one_such_boundary_across_a_line_every_10_nm_would_add_uOhm_cm": {"r²SCAN": 7.93, "PBEsol": 7.48, "LAK": 8.59}, "copper_calculated_likewise": {"boundary": "Σ5 (210)[001] symmetric tilt boundary", "specific_resistance_fOhm_m2": {"r²SCAN": 0.142, "PBEsol": 0.14, "LAK": 0.146}, "this_boundary's_over_that": {"r²SCAN": 5.6, "PBEsol": 5.3, "LAK": 5.9}}, "the_boundary": {"about": "In r²SCAN, for the clean boundary in the periodic bicrystal. A bond joins unlike atoms within 3.1 Å. An atom is disturbed if its neighbours lie, as a root mean square, over a tenth of the shortest bond from their places in either grain.", "lattice_constants_A": [2.864, 2.864, 2.864], "energy_J_m2": 1.209, "excess_volume_A3_per_A2": 0.32, "repeat's_area_A2": 47.8, "the_boundary's_plane_is": "a mirror", "disturbed_atoms_per_nm2": 50.2, "net_bonds_missing_per_nm2": 8.4, "shortest_distances_A": {"bicrystal": {"Al–Al": 2.6, "Al–Ni": 2.35, "Ni–Ni": 2.38}, "bulk": {"Al–Al": 2.86, "Al–Ni": 2.48, "Ni–Ni": 2.86}}}, "its_electrons": {"method": "r²SCAN", "percent_reflected_at_0.15_eV_below_the_Fermi_level_at_it_and_0.15_eV_above": [45, 45, 43]}, "structure": {"repeat_in_the_plane_A": [[2.8638, 0.0, 0.0], [0.0, 16.6985, 0.0]], "lower_crystal": {"fills_the_heights_below_A": 0.896, "vectors_A": [[2.8638, 0.0, 0.0], [0.0, 16.6985, 0.0], [0.0, -6.3847, 0.4911]], "atoms_A": [["Ni", -1.432, 8.84, 5.071], ["Al", 0.0, 8.349, 7.036]]}, "atoms_between_A": [["Al", 0.0, 1.477, 1.139], ["Ni", 1.432, 9.819, 1.142], ["Al", 0.0, 11.782, 1.645], ["Ni", 1.432, 3.436, 1.637], ["Al", 0.0, 5.398, 2.127], ["Ni", 1.432, 13.749, 2.123], ["Al", 0.0, 15.72, 2.598], ["Ni", 1.432, 7.366, 2.599], ["Al", 0.0, 9.329, 3.115], ["Ni", 1.432, 0.991, 3.095], ["Al", 0.0, 2.949, 3.612], ["Ni", 1.432, 11.279, 3.625], ["Al", 0.0, 13.248, 4.086], ["Ni", 1.432, 4.917, 4.097], ["Al", 0.0, 6.885, 4.561], ["Ni", 1.432, 15.23, 4.535], ["Al", 0.0, 0.5, 5.049], ["Ni", 1.432, 8.844, 5.086], ["Al", 0.0, 10.794, 5.611], ["Ni", 1.432, 2.445, 5.595], ["Al", 0.0, 4.413, 6.058], ["Ni", 1.432, 12.77, 6.059], ["Al", 0.0, 14.748, 6.482], ["Ni", 1.432, 6.396, 6.5], ["Al", 0.0, 8.357, 7.05], ["Ni", 1.432, 0.011, 6.994], ["Al", 0.0, 1.961, 7.574], ["Ni", 1.432, 10.292, 7.643], ["Al", 0.0, 12.267, 8.014], ["Ni", 1.432, 3.922, 8.034], ["Ni", 1.432, 14.286, 8.409], ["Al", 0.0, 5.909, 8.455], ["Al", 0.0, 16.249, 8.948], ["Ni", 1.432, 7.858, 9.0], ["Al", 0.0, 9.772, 9.642], ["Ni", 1.432, 1.472, 9.619], ["Ni", 1.432, 11.748, 9.983], ["Al", 0.0, 3.43, 10.0], ["Al", 0.0, 13.768, 10.322], ["Ni", 1.432, 5.449, 10.373], ["Ni", 1.432, 15.75, 10.86], ["Al", 0.0, 7.393, 10.987], ["Al", 0.0, 0.965, 11.64], ["Ni", 1.432, 9.223, 11.844], ["Al", 0.0, 11.213, 11.994], ["Ni", 1.432, 2.917, 12.004], ["Ni", 1.432, 13.259, 12.171], ["Al", 0.0, 4.95, 12.272], ["Al", 0.0, 15.246, 12.762], ["Ni", 1.432, 6.843, 12.879], ["Al", 0.0, 8.696, 14.071], ["Al", 0.0, 2.471, 14.071], ["Al", 0.0, 12.874, 14.071], ["Ni", 1.432, 0.304, 14.071], ["Ni", 1.432, 10.828, 14.071], ["Ni", 1.432, 4.501, 14.071], ["Ni", 1.432, 6.843, 15.263], ["Al", 0.0, 15.246, 15.38], ["Al", 0.0, 4.95, 15.871], ["Ni", 1.432, 13.259, 15.972], ["Ni", 1.432, 2.917, 16.139], ["Al", 0.0, 11.213, 16.149], ["Ni", 1.432, 9.223, 16.298], ["Al", 0.0, 0.965, 16.503], ["Al", 0.0, 7.393, 17.155], ["Ni", 1.432, 15.75, 17.282], ["Ni", 1.432, 5.449, 17.769], ["Al", 0.0, 13.768, 17.82], ["Al", 0.0, 3.43, 18.143], ["Ni", 1.432, 11.748, 18.16], ["Ni", 1.432, 1.472, 18.524], ["Al", 0.0, 9.772, 18.5], ["Ni", 1.432, 7.858, 19.143], ["Al", 0.0, 16.249, 19.194], ["Al", 0.0, 5.909, 19.687], ["Ni", 1.432, 14.286, 19.733], ["Ni", 1.432, 3.922, 20.108], ["Al", 0.0, 12.267, 20.129], ["Ni", 1.432, 10.292, 20.499], ["Al", 0.0, 1.961, 20.569], ["Al", 0.0, 8.357, 21.093], ["Ni", 1.432, 0.011, 21.149], ["Al", 0.0, 14.748, 21.66], ["Ni", 1.432, 6.396, 21.642], ["Al", 0.0, 4.413, 22.084], ["Ni", 1.432, 12.77, 22.083], ["Al", 0.0, 10.794, 22.531], ["Ni", 1.432, 2.445, 22.547], ["Al", 0.0, 0.5, 23.093], ["Ni", 1.432, 8.844, 23.056], ["Al", 0.0, 6.885, 23.581], ["Ni", 1.432, 15.23, 23.608], ["Al", 0.0, 13.248, 24.057], ["Ni", 1.432, 4.917, 24.045], ["Al", 0.0, 2.949, 24.531], ["Ni", 1.432, 11.279, 24.518], ["Al", 0.0, 9.329, 25.027], ["Ni", 1.432, 0.991, 25.048], ["Al", 0.0, 15.72, 25.545], ["Ni", 1.432, 7.366, 25.544], ["Al", 0.0, 5.398, 26.016], ["Ni", 1.432, 13.749, 26.019], ["Al", 0.0, 11.782, 26.498], ["Ni", 1.432, 3.436, 26.506], ["Al", 0.0, 1.477, 27.003], ["Ni", 1.432, 9.819, 27.001]], "upper_crystal": {"fills_the_heights_above_A": 27.246, "vectors_A": [[-2.8638, 0.0, 0.0], [0.0, -16.6985, 0.0], [0.0, 6.3847, 0.4911]], "atoms_A": [["Ni", 1.432, 7.858, 19.142], ["Al", 0.0, 8.349, 21.107]]}}, "run_times": ["r²SCAN relaxation between two leads, in our DFT code (162 atoms): 20 s on one H200.", "r²SCAN transmission in our DFT code (230 atoms): 269 s on one H200.", "PBEsol transmission in our DFT code (230 atoms): 197 s on one H200.", "LAK transmission in our DFT code (230 atoms): 375 s on one H200."]}